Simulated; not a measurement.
{"material": "R-3m B₁₃C₂(01-12) on P4/mmm MnIr(112)", "family": "joints between two conductors", "design": {"substrate": "MnIr", "film": "B13C2", "fit": 1}, "method": "One abrupt interface between two stoichiometric slabs in vacuum, at 0 K, with the film strained to the substrate. Indices are on the axes of each space group's standard setting. Each crystal was relaxed beforehand in r²SCAN+rVV10 in VASP. The learned potential PET-MAD ranked its faces and endings, and with D3 chose the arrangement, and but for magnetic metals and some other magnets set the film's thinning and inner displacements and each slab's far face, which DFT holds as they are. r²SCAN+rVV10 in our DFT code (PAW, 480 eV, dipole correction) relaxed up to 6 Å on each side of the interface, and the same atoms of each slab alone, for up to three pairs of endings. The values are those of the pair with the highest work of separation less the cost of its two cuts, which is the potential's less what the bare slabs gain in DFT.", "check_against_measurements": {"summary": "The works were compared with published values for 30 pairs. The 6 pairs of solid elements, whose values rest on estimated surface energies, were 0.27 J/m² off (root mean square), but the 24 of a metal on a carbide, nitride or boride, mostly measured as liquid drops and then raised by 28% (the median by which the solid metals' calculated surface energies exceed their liquids' measured surface tensions), were 1.3 J/m² too high on average, and their differences hardly beat predicting none (1.15 against 1.26 J/m²). The work functions of 41 faces, nearly all of elements, were 0.31 eV off, and 0.11 eV too low on average. Works between other compounds, and the distance, are unchecked. About a fifth of the library was added after this comparison: most of its magnets, ordered alloys and semimetals, every crystal of over 24 atoms, and those with Pr, Nd or a noble gas.", "properties": {"work of separation": {"bar": "missed, with an error in a change of 1.18 J/m², against a bar of 0.45 and 1.44 for predicting no change", "least_change_taken_as_resolved": "1.45 J/m²"}, "contact potential": {"bar": "missed, with an error in a change of 0.41 eV, against a bar of 0.30 and 0.82 for predicting no change", "least_change_taken_as_resolved": "0.45 eV"}}}, "warnings": ["r²SCAN often makes a magnetic metal's moments too large, as it may MnIr's.", "Nothing tests how far the two crystals would react in time, or whether this interface could be grown. Other faces, endings or oxygen contents can give very different values."], "caution": "Some of these results are doubtful; see the notes after them.", "substrate": {"formula": "MnIr", "space_group": "P4/mmm", "lattice_lengths_A": [2.728, 2.728, 3.598], "face": "(112)", "cells_in_the_ending": 1, "outer_planes_before_relaxing": "MnIr, MnIr at 1.3 Å, MnIr at 2.6 Å", "on_the_relaxed_bare_face": "each element's outermost atom lies at a depth of 0.0 Å for Mn and 0.2 Å for Ir", "bare_work_function_eV": 4.33}, "film": {"formula": "B13C2", "space_group": "R-3m", "lattice_lengths_A": [5.644, 5.644, 12.078], "face": "(01-12)", "cells_in_the_ending": 1, "outer_planes_before_relaxing": "B₃, B₃ at 1.2 Å, C at 1.6 Å, B₂ at 2.1 Å", "on_the_relaxed_bare_face": "each element's outermost atom lies at a depth of 0.0 Å for B and 1.3 Å for C", "note": "The lattice lengths are the unstrained crystal's, and the bare levels the strained film's.", "bare_work_function_eV": 5.16}, "fit": "2 cells of B₁₃C₂(01-12) on 3 of MnIr(112), with [01-1-1] along [11-1], in 61.1 Å² and 144 atoms; the film is strained by +2.5% and +1.9% in the plane and −1.7% along its normal", "values": {"work_of_separation_J_per_m2": 4.99, "shortest_distance_across_A": 2.03, "contact_potential_eV": 0.83}, "standard_errors": {"work_of_separation_J_per_m2": 0.33, "contact_potential_eV": 0.14, "shortest_distance_across_A": 0.03}, "definitions": {"work_of_separation_J_per_m2": "The energy to part the interface into two relaxed slabs, with the film still strained.", "shortest_distance_across_A": "The shortest distance between an atom of the substrate and one of the film.", "contact_potential_eV": "The film's work function less the substrate's, on the bare faces that join.", "standard_errors": "Rough allowances for tied endings, a field in a slab, charge in r²SCAN's bands or a semimetal's gap on the k-mesh. They aren't statistical, and leave out the method's own error."}, "search": ["the learned potential PET-MAD, with D3's dispersion, relaxed 48 placings of 3 pairs of endings, and has a work of separation of 5.10 J/m² for this one", "MnIr ends, before relaxing and in one cell of its face, in MnIr, MnIr at 1.3 Å, MnIr at 2.6 Å", "B₁₃C₂ ends, before relaxing and in one cell of its face, in B₃, B₃ at 1.2 Å, C at 1.6 Å, B₂ at 2.1 Å", "MnIr's (112) is (101) on the fcc-like axes that are often used for it", "the potential has no spin, and was given V in place of Mn", "in the search, magnetic MnIr kept its bulk's structure throughout"], "other_endings": ["in the same DFT with B₁₃C₂ ending in B₃, C at 0.6 Å, B₂ at 1.0 Å, B₃ at 1.5 Å, which ranks 0.31 J/m² behind: contact potential +1.10 eV and work of separation 4.34 J/m², with a bare work function of 5.44 eV for B₁₃C₂ and B–Mn nearest across (its joined cell's furthest atom, of B, moved 1.12 Å)", "in the same DFT with B₁₃C₂ ending in C, B₂ at 0.4 Å, B₃ at 0.9 Å, B₂ at 1.4 Å, which ranks 1.06 J/m² behind: contact potential +1.56 eV and work of separation 3.88 J/m², with a bare work function of 5.89 eV for B₁₃C₂ and C–Mn nearest across (its joined cell's furthest atom, of B, moved 0.76 Å)", "another pair of endings ties with the first, in this ranking or in the potential's alone, so its values could have come first"], "bonding": "shortest distance across 2.03 Å (B–Ir, the film's atom first); contacts within 1.17 times their covalent radii and 0.7 Å of both atoms' shortest: B–Ir 26.2 per nm² at 2.03–2.45 Å, B–Mn 21.3 per nm² at 2.12–2.56 Å, C–Ir 1.6 per nm² at 2.26 Å", "magnetism": ["bulk MnIr is antiferromagnetic, with 3.4 µB on Mn, which came lowest from 6 collinear starts in VASP's r²SCAN before it was relaxed, by 252 meV for each magnetic atom; longer and non-collinear orders weren't tried, and the real crystal's may differ", "in our DFT code's spheres, which differ from VASP's, its magnetic atoms nearest the interface have 3.1 to 3.9 µB on Mn, against 4.0 µB on Mn at the bare face; inside the slab they have 3.2 to 3.4 µB on Mn", "MnIr's cells are counted as magnetic ones, and its slab's moments needn't cancel", "with spins started as in the bulk, the joined cell has 10.6 µB, and its parts 11.5"], "moments_of_the_structures_atoms_bohr_magnetons": [3.98, 0.01, -3.58, 0.03, 3.38, -0.01, -3.4, -0.05, 3.35, -0.04, -3.44, -0.05, 3.49, -0.02, -3.12, 0.03, 3.28, 0.02, 3.98, -0.0, -3.58, 0.04, 3.39, -0.02, -3.4, -0.04, 3.22, -0.03, -3.44, -0.03, 3.31, -0.08, -3.65, 0.0, 3.91, 0.02, 3.98, 0.0, -3.58, 0.04, 3.38, -0.01, -3.41, -0.02, 3.35, -0.05, -3.53, -0.03, 3.5, -0.03, -3.65, 0.11, 3.09, 0.02, -0.0, -0.01, 0.0, 0.0, -0.0, 0.02, 0.01, -0.01, 0.0, 0.0, -0.01, 0.0, -0.0, 0.0, -0.01, 0.0, -0.0, -0.0, -0.0, -0.0, -0.0, -0.0, -0.0, -0.0, -0.01, -0.0, -0.0, -0.0, -0.0, -0.0, 0.0, 0.0, 0.01, 0.01, 0.0, 0.0, 0.0, 0.0, 0.0, 0.0, -0.01, -0.01, 0.03, -0.05, -0.06, -0.0, 0.0, -0.0, -0.0, 0.0, -0.02, -0.0, 0.0, 0.0, -0.0, 0.0, -0.0, 0.0, -0.0, 0.0, -0.0, 0.0, -0.0, -0.0, -0.0, -0.0, -0.0, -0.0, -0.0, -0.0, -0.0, -0.0, -0.0, 0.0, -0.0, 0.0, -0.0, -0.01, 0.0, -0.0, -0.0, 0.0, 0.0, -0.0, -0.0, 0.0, -0.02, 0.02, -0.03, -0.01], "structure": {"cell_A": [[0.0, 5.276, 0.0], [-11.575, 0.0, 0.0], [0.0, 0.0, 35.84]], "symbols": "Mn Ir Mn Ir Mn Ir Mn Ir Mn Ir Mn Ir Mn Ir Mn Ir Mn Ir Mn Ir Mn Ir Mn Ir Mn Ir Mn Ir Mn Ir Mn Ir Mn Ir Mn Ir Mn Ir Mn Ir Mn Ir Mn Ir Mn Ir Mn Ir Mn Ir Mn Ir Mn Ir C B B B B B B B C B B B B B B C B B B B B B B C B B B B B B C B B B B B B B C B B B B B B C B B B B B B B C B B B B B B C B B B B B B B C B B B B B B C B B B B B B B C B B B B B B", "substrate_atoms": 54, "positions_from_the_learned_potential_A": [[-7.72, 4.54, 6.92], [-7.72, 1.9, 6.92], [-5.79, 0.68, 8.23], [-5.79, 3.31, 8.23], [-7.72, 2.09, 9.55], [-7.72, 4.72, 9.55], [-5.79, 3.5, 10.86], [-5.79, 0.86, 10.86], [-7.72, 4.91, 12.18], [-7.72, 2.27, 12.18], [-5.79, 1.04, 13.49], [-5.79, 3.68, 13.49], [-7.72, 2.45, 14.81], [-7.72, 5.09, 14.81], [-5.79, 3.86, 16.13], [-5.79, 1.23, 16.13], [-7.72, 0.0, 17.44], [-7.72, 2.64, 17.44], [-3.86, 4.54, 6.92], [-3.86, 1.9, 6.92], [-1.93, 0.68, 8.23], [-1.93, 3.31, 8.23], [-3.86, 2.09, 9.55], [-3.86, 4.72, 9.55], [-1.93, 3.5, 10.86], [-1.93, 0.86, 10.86], [-3.86, 4.91, 12.18], [-3.86, 2.27, 12.18], [-1.93, 1.04, 13.49], [-1.93, 3.68, 13.49], [-3.86, 2.45, 14.81], [-3.86, 5.09, 14.81], [-1.93, 3.86, 16.13], [-1.93, 1.23, 16.13], [-3.86, 0.0, 17.44], [-3.86, 2.64, 17.44], [0.0, 4.54, 6.92], [0.0, 1.9, 6.92], [-9.65, 0.68, 8.23], [-9.65, 3.31, 8.23], [0.0, 2.09, 9.55], [0.0, 4.72, 9.55], [-9.65, 3.5, 10.86], [-9.65, 0.86, 10.86], [0.0, 4.91, 12.18], [0.0, 2.27, 12.18], [-9.65, 1.04, 13.49], [-9.65, 3.68, 13.49], [0.0, 2.45, 14.81], [0.0, 5.09, 14.81], [-9.65, 3.86, 16.13], [-9.65, 1.23, 16.13], [0.0, 0.0, 17.44], [0.0, 2.64, 17.44], [-3.7, 1.92, 28.92], [-2.33, 1.43, 28.52], [-5.07, 1.43, 28.51], [-6.6, 4.05, 28.07], [-3.7, 3.28, 28.41], [-6.59, 2.34, 28.13], [-5.15, 5.06, 27.74], [-2.25, 5.06, 27.74], [-3.7, 4.39, 27.46], [-5.71, 1.31, 26.92], [-1.7, 1.31, 26.92], [-6.6, 5.08, 26.68], [-3.7, 3.54, 26.03], [-4.6, 2.0, 25.76], [-2.8, 1.99, 25.76], [-6.59, 4.19, 25.32], [-5.17, 3.5, 24.97], [-2.23, 3.5, 24.97], [-3.71, 1.0, 24.57], [-6.59, 0.11, 24.5], [-3.69, 4.49, 24.45], [-2.22, 1.97, 24.06], [-5.18, 1.98, 24.05], [-6.59, 1.27, 23.66], [-2.79, 3.49, 23.26], [-4.61, 3.47, 23.26], [-3.7, 1.91, 23.02], [-6.57, 0.44, 22.29], [-1.76, 4.17, 21.99], [-5.63, 4.16, 22.03], [-3.69, 1.2, 21.5], [-2.27, 0.43, 21.17], [-5.12, 0.43, 21.21], [-6.62, 3.14, 20.88], [-3.67, 2.31, 20.56], [-6.62, 1.39, 20.82], [-5.13, 4.18, 20.26], [-2.24, 4.18, 20.21], [-3.68, 3.52, 19.75], [-5.83, 0.41, 19.55], [-1.57, 0.41, 19.46], [-6.71, 4.09, 19.35], [-5.81, 3.13, 18.15], [-5.46, 1.41, 18.24], [-2.07, 1.4, 18.14], [-9.49, 1.92, 28.92], [-8.11, 1.43, 28.52], [-10.85, 1.43, 28.51], [-0.81, 4.05, 28.07], [-9.49, 3.28, 28.41], [-0.81, 2.34, 28.13], [-10.94, 5.06, 27.74], [-8.04, 5.06, 27.74], [-9.49, 4.39, 27.46], [-11.49, 1.31, 26.92], [-7.48, 1.31, 26.92], [-0.81, 5.08, 26.68], [-9.49, 3.54, 26.03], [-10.39, 2.0, 25.76], [-8.59, 1.99, 25.76], [-0.8, 4.19, 25.32], [-10.96, 3.5, 24.97], [-8.02, 3.5, 24.97], [-9.5, 1.0, 24.57], [-0.8, 0.11, 24.5], [-9.48, 4.49, 24.45], [-8.01, 1.97, 24.06], [-10.97, 1.98, 24.05], [-0.81, 1.27, 23.66], [-8.58, 3.49, 23.26], [-10.39, 3.47, 23.26], [-9.48, 1.91, 23.02], [-0.83, 0.46, 22.26], [-7.47, 4.14, 22.11], [-11.51, 4.15, 22.09], [-9.48, 1.08, 21.66], [-8.08, 0.34, 21.36], [-10.89, 0.39, 21.31], [-0.8, 3.16, 20.79], [-9.46, 2.18, 20.7], [-0.77, 1.4, 20.76], [-10.89, 4.14, 20.47], [-8.1, 4.11, 20.48], [-9.51, 3.49, 20.07], [-11.39, 0.33, 19.64], [-7.59, 0.34, 19.69], [-0.67, 4.07, 19.26], [-9.58, 2.86, 18.6], [-10.36, 1.25, 18.52], [-8.68, 1.29, 18.73]], "relaxed_positions_A": [[-7.72, 4.54, 6.92], [-7.72, 1.9, 6.92], [-5.79, 0.68, 8.23], [-5.79, 3.31, 8.23], [-7.72, 2.09, 9.55], [-7.72, 4.72, 9.55], [-5.79, 3.5, 10.86], [-5.79, 0.86, 10.86], [-7.72, 4.91, 12.18], [-7.72, 2.27, 12.18], [-5.82, 1.03, 13.44], [-5.8, 3.68, 13.47], [-7.73, 2.44, 14.85], [-7.71, 5.08, 14.86], [-5.66, 3.91, 16.01], [-5.68, 1.25, 16.07], [-7.44, -0.02, 17.41], [-7.64, 2.68, 17.5], [-3.86, 4.54, 6.92], [-3.86, 1.9, 6.92], [-1.93, 0.68, 8.23], [-1.93, 3.31, 8.23], [-3.86, 2.09, 9.55], [-3.86, 4.72, 9.55], [-1.93, 3.5, 10.86], [-1.93, 0.86, 10.86], [-3.86, 4.91, 12.18], [-3.86, 2.27, 12.18], [-1.89, 1.04, 13.46], [-1.91, 3.68, 13.48], [-3.84, 2.51, 14.78], [-3.84, 5.15, 14.73], [-2.05, 3.9, 16.11], [-2.03, 1.26, 16.12], [-3.77, -0.03, 17.88], [-3.85, 2.62, 17.71], [0.0, 4.54, 6.92], [0.0, 1.9, 6.92], [-9.65, 0.68, 8.23], [-9.65, 3.31, 8.23], [0.0, 2.09, 9.55], [0.0, 4.72, 9.55], [-9.65, 3.5, 10.86], [-9.65, 0.86, 10.86], [0.0, 4.91, 12.18], [0.0, 2.27, 12.18], [-9.66, 1.04, 13.55], [-9.65, 3.68, 13.53], [-0.01, 2.44, 14.88], [-0.02, 5.09, 14.88], [-9.67, 3.82, 16.25], [-9.64, 1.11, 16.34], [-0.27, 0.0, 17.47], [-0.13, 2.69, 17.57], [-3.79, 1.91, 28.95], [-2.42, 1.43, 28.55], [-5.16, 1.42, 28.54], [-6.69, 4.05, 28.09], [-3.79, 3.27, 28.44], [-6.68, 2.34, 28.15], [-5.24, 5.05, 27.77], [-2.35, 5.05, 27.76], [-3.79, 4.38, 27.49], [-5.8, 1.3, 26.95], [-1.79, 1.3, 26.95], [-6.69, 5.07, 26.7], [-3.79, 3.54, 26.05], [-4.69, 1.99, 25.79], [-2.89, 1.99, 25.79], [-6.68, 4.19, 25.35], [-5.26, 3.49, 24.99], [-2.32, 3.49, 24.99], [-3.8, 0.99, 24.6], [-6.68, 0.1, 24.53], [-3.78, 4.48, 24.48], [-2.31, 1.97, 24.08], [-5.27, 1.97, 24.08], [-6.68, 1.27, 23.69], [-2.88, 3.49, 23.29], [-4.7, 3.47, 23.29], [-3.79, 1.91, 23.05], [-6.67, 0.44, 22.29], [-1.84, 4.16, 22.03], [-5.74, 4.15, 22.05], [-3.79, 1.18, 21.54], [-2.36, 0.41, 21.21], [-5.22, 0.43, 21.21], [-6.71, 3.14, 20.88], [-3.77, 2.3, 20.61], [-6.72, 1.4, 20.8], [-5.23, 4.17, 20.28], [-2.33, 4.17, 20.25], [-3.77, 3.51, 19.79], [-5.92, 0.43, 19.52], [-1.67, 0.39, 19.5], [-6.8, 4.07, 19.34], [-5.79, 3.29, 18.08], [-5.62, 1.44, 18.15], [-2.02, 1.52, 18.18], [-9.58, 1.91, 28.95], [-8.2, 1.43, 28.55], [-10.95, 1.42, 28.54], [-0.9, 4.05, 28.09], [-9.58, 3.27, 28.44], [-0.9, 2.34, 28.15], [-11.03, 5.05, 27.77], [-8.13, 5.05, 27.76], [-9.58, 4.38, 27.49], [-11.58, 1.3, 26.95], [-7.57, 1.3, 26.95], [-0.9, 5.07, 26.7], [-9.58, 3.54, 26.05], [-10.48, 1.99, 25.79], [-8.68, 1.99, 25.79], [-0.9, 4.19, 25.35], [-11.05, 3.49, 24.99], [-8.11, 3.49, 24.99], [-9.59, 0.99, 24.6], [-0.89, 0.1, 24.53], [-9.57, 4.48, 24.48], [-8.1, 1.97, 24.08], [-11.06, 1.97, 24.08], [-0.9, 1.27, 23.69], [-8.67, 3.49, 23.29], [-10.48, 3.47, 23.29], [-9.58, 1.91, 23.05], [-0.91, 0.44, 22.29], [-7.58, 4.15, 22.11], [-11.57, 4.14, 22.1], [-9.58, 1.09, 21.67], [-8.17, 0.39, 21.31], [-10.98, 0.39, 21.32], [-0.88, 3.14, 20.83], [-9.59, 2.29, 20.89], [-0.86, 1.39, 20.78], [-10.97, 4.13, 20.45], [-8.18, 4.12, 20.45], [-9.58, 3.47, 20.04], [-11.47, 0.33, 19.62], [-7.7, 0.35, 19.61], [-0.76, 4.05, 19.3], [-9.64, 2.8, 18.59], [-10.47, 1.25, 18.5], [-8.78, 1.23, 18.51]], "largest_force_eV_per_A": 0.079}, "notes_on_the_results": {"warnings": ["The joined cell has rearranged, moving an atom of B in B₁₃C₂ by 2.2 Å, and another search could end elsewhere.", "The crystals have begun to react or mix, and the values include that. These atoms have lost at least half of their shortest bonds to their own crystal, and are bonded to the other: 1 B of B₁₃C₂ (from B to Ir)."]}, "run_times": ["structure search with the learned potential PET-MAD and D3 (144 atoms): 707 s on 16 vCPUs (AMD EPYC).", "r²SCAN+rVV10 relaxation of a slab in our DFT code, 9 runs (54 to 144 atoms): 57 to 3,871 s each on 16 vCPUs (AMD EPYC, Intel Xeon).", "r²SCAN+rVV10 single point of a slab in our DFT code, 3 runs (144 atoms): 299 to 382 s each on 60 vCPUs (AMD EPYC).", "r²SCAN+rVV10 single point of a slab in our DFT code, 4 runs (54 to 90 atoms): 34 to 44 s each on 16 vCPUs (AMD EPYC)."]}